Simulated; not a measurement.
{"formula": "PtCuAuIn", "space_group": "I-4m2", "property": "optical response and colour of a metal", "method": {"name": "r²SCAN", "program": "dft", "known_error": "In our tests on 21 metals, its reflectance near 633 nm missed the measured one by 4 percentage points in the median, but by 19 to 28 in copper, TiN and AuAl₂, and in an earlier test by 38 in VN."}, "notes": ["The spectrum is that of independent particles, without local fields or spin–orbit coupling. The free electrons' damping isn't calculated, but taken as 0.1 eV. The transitions between bands are smeared by 0.1 eV, and their lifetimes, which would smooth peaks and dips, are left out.", "A reflectance is a flat surface's at normal incidence, and the colour is that of its mirror reflection in daylight. They and ε are means over polarisations. The film is free-standing and has that mean ε, and the sunlight is AM1.5G. The sphere is far smaller than the wavelength, and a value for a range is a mean over photon energy.", "r²SCAN puts the filled d bands of Cu and Au too high, so any transitions from them begin too low, in a true metal by some tenths of an eV.", "The lowest plasmon is taken as the first energy at which ε₁ rises through zero with an ε₂ under 2, or under 5 if that zero is sharp."], "values": {"unscreened_plasma_energy_of_free_electrons_eV": 7.26, "least_unscreened_plasma_energy_over_polarisations_eV": 6.43, "polarisation_of_plasmon_and_onset": "along c", "lowest_plasmon_eV": null, "interband_onset_eV": null, "reflectance_percent": {"450 nm": 51, "550 nm": 49, "633 nm": 59, "650 nm": 62}, "permittivity_at_633_nm": {"ε1": -5.4, "ε2": 11}, "interband_ε2": {"0.5 eV": 43, "0.75 eV": 26, "1 eV": 17, "1.25 eV": 13, "1.5 eV": 11, "2 eV": 10, "3 eV": 11, "5 eV": 6.6}, "plasmonic_quality_−ε1/ε2_at_633_nm": 0.49, "colour_CIELAB": {"L*": 77, "a*": 5, "b*": 1, "C*": 6}, "sunlight_absorbed_by_an_opaque_piece_percent": 32, "daylight_through_a_10_nm_film_percent": 35, "width_of_hyperbolic_range_eV": 0.0, "absorption_of_a_small_sphere_in_water_um2_per_um3": {"400 to 700 nm": 22, "700 to 1350 nm": 4.5}, "mean_interband_ε2_from_800_to_2500_nm": 20}, "structure": {"cell": {"a": 4.015, "c": 7.965}, "sites": [["Pt", "2a", 0, 0, 0], ["Cu", "2c", 0, 0.5, 0.25], ["Au", "2b", 0, 0, 0.5], ["In", "2d", 0, 0.5, 0.75]], "relaxed_in": "r²SCAN", "starting_structure": "a calculated one from the Alexandria database"}, "ground_state": {"method": "r²SCAN", "program": "dft", "energy_above_hull_meV_per_atom": 84, "magnetic_order": "none"}, "notes_on_the_results": {"notes": ["The free electrons' plasma energy is 7.26 eV (6.4 across c and 8.7 along c). The plasmon is given for light polarised along c, where the crystal conducts best. That polarisation's ε₁ first rises through zero at 5.09 eV, but with an ε₂ of 6.2 that is too damped to count as a plasmon. That polarisation has no plasmon up to 24 eV.", "Up to 8 eV, the mean ε₂ of the transitions between bands has a local peak of 13 at 2.5 eV. For light polarised along c, the ε₂ of the transitions between bands is already over 1 at 0.3 eV, the lowest energy that is looked at, so no onset is given.", "At 633 nm, by axis, ε is −3.8 + 14i across c and −8.6 + 6.3i along c. Depending on the polarisation, it reflects 54% across c and 70% along c, a contrast of 17 points by the unrounded values.", "The absorption of a small sphere of it in water has no strong, clear peak between 0.5 and 5 eV, but rises to 64 μm² per μm³ by 5 eV. The sphere's plasmon needs ε₁ near −3.5 and a small ε₂.", "From 4.91 eV to 5.08 eV, ε₁ is negative for one polarisation and positive for another. But to count as hyperbolic it has to be larger in size than ε₂ in both, and no such range is 0.05 eV wide. Within that stretch it comes nearest at 5.06 eV, where ε is 0.10 + 6.8i across c and −0.10 + 6.2i along c."]}, "run_times": {"this_property": ["r²SCAN single point with independent-particle optics (4 atoms, 972 k-points, 486-point k-mesh for the optics, 61 bands, k·p interpolation between the k-points): 55 s on 4 vCPUs (Intel Xeon)."]}}